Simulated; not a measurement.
{"series": "Pd adatoms at steps of Ru", "what_changes": "the step", "about": "These values are gathered from the members' own records, and the series may have further members that aren't given here. A pair of members is compared in the methods that have both. The methods disagree on it if two put it in opposite orders, each by more than any stated margin, and it's otherwise too close to tell if one is within that margin. Signs are counted likewise. A percentage is null where the mean size is within the margin. Agreement between methods doesn't show that they're right.", "quantities": [{"quantity": "barrier for hopping along the step's foot, in eV", "methods_and_checks": ["Plane-wave PAW in the DFT code. Sites and paths were searched on a learned potential that was corrected to each member's first method, and were converged in every semilocal one, while any hybrid's values are single points. The steps lie only four to six rows apart, and wider terraces weren't tried. That, the slab's thinness and its k-mesh can each move a small value by a large part of itself. A barrier for hopping is the highest saddle on the lowest route that was found from the adatom's lowest site to a copy of it, less that site's energy. Against 5 measured barriers along steps, r²SCAN+rVV10's median error is 35% (0.27 eV), and against 10 measured Ehrlich–Schwoebel barriers it is 0.15 eV (120% of their mean size), with 0.68 eV the worst. PBEsol's are 39% and 136%, and RPBE's 30% and 98%. Always guessing the median measured value would err by 18% and 0.05 eV (44%), so both miss our marks. It was noticed afterwards that one measured descent probably counts from a trap at the step's brink. Counted so, r²SCAN+rVV10's median error falls to 0.10 eV (85%), which still misses. Real steps have kinks, at which descent can be easier."], "members": [{"member": "a B step (with a triangular microfacet) of Ru(0001)", "note": "Its own record lists a doubt.", "PBEsol": 0.536, "r²SCAN+rVV10": 0.497, "RPBE": 0.438}, {"member": "an A step (with a square microfacet) of Ru(0001)", "note": "Its own record lists a doubt.", "PBEsol": 0.604, "r²SCAN+rVV10": 0.568, "RPBE": 0.477}], "agreement": {"margin": 0.02, "all methods": {"on_each_member's_sign": {"agree": 2, "disagree": 0}, "on_each_pair's_order": {"agree": 1, "disagree": 0}}, "r²SCAN+rVV10 against PBEsol": {"on_each_member's_sign": {"agree": 2, "disagree": 0}, "on_each_pair's_order": {"agree": 1, "disagree": 0}, "mean_difference": -0.0375, "mean_absolute_difference_as_percent_of_the_mean_size": 6.6, "mean_absolute_difference_in_changes_between_members_as_percent_of_their_mean_size": 4.4}, "RPBE against PBEsol": {"on_each_member's_sign": {"agree": 2, "disagree": 0}, "on_each_pair's_order": {"agree": 1, "disagree": 0}, "mean_difference": -0.113, "mean_absolute_difference_as_percent_of_the_mean_size": 19.7, "mean_absolute_difference_in_changes_between_members_as_percent_of_their_mean_size": 42.6}}}, {"quantity": "Ehrlich–Schwoebel barrier, by a hop, in eV", "methods_and_checks": ["Plane-wave PAW in the DFT code. Sites and paths were searched on a learned potential that was corrected to each member's first method, and were converged in every semilocal one, while any hybrid's values are single points. The steps lie only four to six rows apart, and wider terraces weren't tried. That, the slab's thinness and its k-mesh can each move a small value by a large part of itself. An Ehrlich–Schwoebel barrier is the descent's saddle less that of the terrace's hop. Against 5 measured barriers along steps, r²SCAN+rVV10's median error is 35% (0.27 eV), and against 10 measured Ehrlich–Schwoebel barriers it is 0.15 eV (120% of their mean size), with 0.68 eV the worst. PBEsol's are 39% and 136%, and RPBE's 30% and 98%. Always guessing the median measured value would err by 18% and 0.05 eV (44%), so both miss our marks. It was noticed afterwards that one measured descent probably counts from a trap at the step's brink. Counted so, r²SCAN+rVV10's median error falls to 0.10 eV (85%), which still misses. Real steps have kinks, at which descent can be easier."], "members": [{"member": "a B step (with a triangular microfacet) of Ru(0001)", "note": "Its own record lists a doubt.", "PBEsol": 0.402, "r²SCAN+rVV10": 0.401, "RPBE": 0.309}, {"member": "an A step (with a square microfacet) of Ru(0001)", "note": "Its own record lists a doubt.", "PBEsol": 0.468, "r²SCAN+rVV10": 0.491, "RPBE": 0.343}], "agreement": {"margin": 0.02, "all methods": {"on_each_member's_sign": {"agree": 2, "disagree": 0}, "on_each_pair's_order": {"agree": 1, "disagree": 0}}, "r²SCAN+rVV10 against PBEsol": {"on_each_member's_sign": {"agree": 2, "disagree": 0}, "on_each_pair's_order": {"agree": 1, "disagree": 0}, "mean_difference": 0.011, "mean_absolute_difference_as_percent_of_the_mean_size": 2.8, "mean_absolute_difference_in_changes_between_members_as_percent_of_their_mean_size": 36.4}, "RPBE against PBEsol": {"on_each_member's_sign": {"agree": 2, "disagree": 0}, "on_each_pair's_order": {"agree": 1, "disagree": 0}, "mean_difference": -0.109, "mean_absolute_difference_as_percent_of_the_mean_size": 25.1, "mean_absolute_difference_in_changes_between_members_as_percent_of_their_mean_size": 48.5}}}, {"quantity": "Ehrlich–Schwoebel barrier, by exchange, in eV", "methods_and_checks": ["Plane-wave PAW in the DFT code. Sites and paths were searched on a learned potential that was corrected to each member's first method, and were converged in every semilocal one, while any hybrid's values are single points. The steps lie only four to six rows apart, and wider terraces weren't tried. That, the slab's thinness and its k-mesh can each move a small value by a large part of itself. An Ehrlich–Schwoebel barrier is the descent's saddle less that of the terrace's hop. Against 5 measured barriers along steps, r²SCAN+rVV10's median error is 35% (0.27 eV), and against 10 measured Ehrlich–Schwoebel barriers it is 0.15 eV (120% of their mean size), with 0.68 eV the worst. PBEsol's are 39% and 136%, and RPBE's 30% and 98%. Always guessing the median measured value would err by 18% and 0.05 eV (44%), so both miss our marks. It was noticed afterwards that one measured descent probably counts from a trap at the step's brink. Counted so, r²SCAN+rVV10's median error falls to 0.10 eV (85%), which still misses. Real steps have kinks, at which descent can be easier."], "members": [{"member": "a B step (with a triangular microfacet) of Ru(0001)", "note": "Its own record lists a doubt.", "PBEsol": 0.993, "r²SCAN+rVV10": 0.855, "RPBE": 0.971}, {"member": "an A step (with a square microfacet) of Ru(0001)", "note": "Its own record lists a doubt.", "PBEsol": 0.793, "r²SCAN+rVV10": 0.721, "RPBE": 0.764}], "agreement": {"margin": 0.02, "all methods": {"on_each_member's_sign": {"agree": 2, "disagree": 0}, "on_each_pair's_order": {"agree": 1, "disagree": 0}}, "r²SCAN+rVV10 against PBEsol": {"on_each_member's_sign": {"agree": 2, "disagree": 0}, "on_each_pair's_order": {"agree": 1, "disagree": 0}, "mean_difference": -0.105, "mean_absolute_difference_as_percent_of_the_mean_size": 11.8, "mean_absolute_difference_in_changes_between_members_as_percent_of_their_mean_size": 33.0}, "RPBE against PBEsol": {"on_each_member's_sign": {"agree": 2, "disagree": 0}, "on_each_pair's_order": {"agree": 1, "disagree": 0}, "mean_difference": -0.0255, "mean_absolute_difference_as_percent_of_the_mean_size": 2.9, "mean_absolute_difference_in_changes_between_members_as_percent_of_their_mean_size": 3.5}}}, {"quantity": "energy at the step's foot, from the terrace, in eV", "methods_and_checks": ["Plane-wave PAW in the DFT code. Sites and paths were searched on a learned potential that was corrected to each member's first method, and were converged in every semilocal one, while any hybrid's values are single points. The steps lie only four to six rows apart, and wider terraces weren't tried. That, the slab's thinness and its k-mesh can each move a small value by a large part of itself. It is negative where the step's foot binds the adatom more strongly than the terrace does. It wasn't checked against measurements."], "members": [{"member": "a B step (with a triangular microfacet) of Ru(0001)", "note": "Its own record lists a doubt.", "PBEsol": -0.717, "r²SCAN+rVV10": -0.676, "RPBE": -0.509}, {"member": "an A step (with a square microfacet) of Ru(0001)", "note": "Its own record lists a doubt.", "PBEsol": -1.025, "r²SCAN+rVV10": -0.981, "RPBE": -0.795}], "agreement": {"margin": 0.02, "all methods": {"on_each_member's_sign": {"agree": 2, "disagree": 0}, "on_each_pair's_order": {"agree": 1, "disagree": 0}}, "r²SCAN+rVV10 against PBEsol": {"on_each_member's_sign": {"agree": 2, "disagree": 0}, "on_each_pair's_order": {"agree": 1, "disagree": 0}, "mean_difference": 0.0425, "mean_absolute_difference_as_percent_of_the_mean_size": 4.9, "mean_absolute_difference_in_changes_between_members_as_percent_of_their_mean_size": 1.0}, "RPBE against PBEsol": {"on_each_member's_sign": {"agree": 2, "disagree": 0}, "on_each_pair's_order": {"agree": 1, "disagree": 0}, "mean_difference": 0.219, "mean_absolute_difference_as_percent_of_the_mean_size": 25.1, "mean_absolute_difference_in_changes_between_members_as_percent_of_their_mean_size": 7.1}}}, {"quantity": "adsorption energy at the step's foot, in eV", "methods_and_checks": ["Plane-wave PAW in the DFT code. Sites and paths were searched on a learned potential that was corrected to each member's first method, and were converged in every semilocal one, while any hybrid's values are single points. The steps lie only four to six rows apart, and wider terraces weren't tried. That, the slab's thinness and its k-mesh can each move a small value by a large part of itself. An adsorption energy is from the clean slab and the free atom, and is negative where the atom binds. Against 26 measured adsorption energies of metal atoms, nearly all on metals, r²SCAN+rVV10's median error is 26% (0.53 eV; always guessing the measured median gives 15%), and it binds too strongly in 21. That misses our mark of 10%."], "members": [{"member": "a B step (with a triangular microfacet) of Ru(0001)", "note": "Its own record lists a doubt.", "PBEsol": -4.805, "r²SCAN+rVV10": -4.762, "RPBE": -3.561}, {"member": "an A step (with a square microfacet) of Ru(0001)", "note": "Its own record lists a doubt.", "PBEsol": -5.056, "r²SCAN+rVV10": -5.023, "RPBE": -3.788}], "agreement": {"margin": 0.02, "all methods": {"on_each_member's_sign": {"agree": 2, "disagree": 0}, "on_each_pair's_order": {"agree": 1, "disagree": 0}}, "r²SCAN+rVV10 against PBEsol": {"on_each_member's_sign": {"agree": 2, "disagree": 0}, "on_each_pair's_order": {"agree": 1, "disagree": 0}, "mean_difference": 0.038, "mean_absolute_difference_as_percent_of_the_mean_size": 0.8, "mean_absolute_difference_in_changes_between_members_as_percent_of_their_mean_size": 4.0}, "RPBE against PBEsol": {"on_each_member's_sign": {"agree": 2, "disagree": 0}, "on_each_pair's_order": {"agree": 1, "disagree": 0}, "mean_difference": 1.26, "mean_absolute_difference_as_percent_of_the_mean_size": 25.5, "mean_absolute_difference_in_changes_between_members_as_percent_of_their_mean_size": 9.6}}}]}